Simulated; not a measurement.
{"formula": "Ga7AlAs8", "space_group": "F-43m", "property": "a dopant's or impurity's charge states, levels and formation energy", "of": {"defect": "interstitial Cl"}, "series": ["Guests between the atoms in Ga7AlAs8 (F-43m)", "Cl between the atoms in different crystals"], "results": {"r²SCAN": {"method": {"name": "r²SCAN supercell at one k-point, searched from several starting structures in PBEsol, corrected for its size, and set against HSE06's band edges, with the energies of the states that are stable or nearly so from a larger supercell of 128 atoms at four k-points", "program": "VASP 6.6.1 for the supercells and the alignment of the band edges, and our DFT code for the host's permittivities, gap in HSE06 and competing phases, with our own scripts for the search, the relaxations and the size correction", "known_error": "As it's run here, against 10 measured levels of interstitials (all in Si or Ge), this method was 0.08 eV off on average, or 7% of the gap (18% at worst), where guessing mid-gap is 27% off. Any that it didn't find in the gap (2) count as at its edge. That passed our mark. The tests of the method as it's run here weren't blind: the calculation, and our rules for which values count, were refined after results on those cases had been seen, though nothing was fitted to them. Formation energies were checked only for 8 interstitial 3d metals in Si, and were 0.43 eV (16%) from measured ones on average, and mostly too low.", "formation_energies": "They are VASP's, all lowered by 0.03 eV, which is our DFT code's difference from it on single points at a charge of +1, each with its own elements. That is because VASP's PAW files here are lighter."}, "values": {"host_band_gap_in_HSE06_eV": 1.48, "stable_charges": [1, -1], "transition_levels": [{"charges": "+1/-1", "above_valence_band_eV": 0.91, "below_conduction_band_eV": 0.58}], "formation_energy_with_fermi_level_at_valence_band_top_eV": {"+1": 2.94, "-1": 4.75}, "formation_energy_with_fermi_level_in_mid_gap_eV": 3.68, "growth_for_these_energies": {"favours_the_defect": "most", "chemical_potentials_from_elements_at_0_K_eV": {"Cl": -1.96}, "in_equilibrium_with": ["elemental As", "solid AlAs from the Materials Project", "solid AlCl₃ from the Materials Project"]}}, "bader_charges": {"method": "Bader's partition of r²SCAN's density in our DFT code, on VASP's structures and spins, in units of e. They are usually much smaller than formal charges.", "by_the_cell's_charge": {"+1": {"guest": -0.74, "nearest_neighbours": [{"element": "Al", "count": 1, "mean_charge": 2.15, "in_the_perfect_crystal": 2.1}, {"element": "As", "count": 1, "mean_charge": -0.26, "in_the_perfect_crystal": -1.11}]}, "−1": {"guest": -0.87, "nearest_neighbours": [{"element": "Ga", "count": 3, "mean_charge": 0.84, "in_the_perfect_crystal": 0.77}, {"element": "Al", "count": 1, "mean_charge": 2.15, "in_the_perfect_crystal": 2.1}]}}}, "second_code": {"method": "Our DFT code repeated the stable states in r²SCAN as single points on VASP's structures and spins, with its own PAW files and its own energies of the elements. It then searched each for a lower electronic state, with the spin free and the atoms held. The structures, the band edges, any change in a larger supercell and any hydrogen-like estimate are taken from the first calculation, so those aren't checked.", "levels_above_valence_band": {"(+1/−1)": {"VASP_eV": 0.91, "dft_eV": 0.91, "difference_as_percent_of_the_gap": 0.5}}, "formation_energy_from_the_elements_in_mid_gap": {"VASP_eV": 1.76, "dft_eV": 1.73, "difference_as_percent": -1.8}, "search_by_charge": {"+1": "It found no state more than 0.05 eV lower.", "−1": "It found no state more than 0.05 eV lower."}}}, "HSE06": {"method": {"name": "HSE06 supercell at one k-point, with the atoms relaxed from where r²SCAN left them after a search in PBEsol, and corrected for its size, with r²SCAN's changes of energy in a larger supercell of 128 atoms at four k-points", "program": "Our DFT code, after the semilocal runs in VASP 6.6.1, with our own scripts for the search, the relaxations and the size correction", "known_error": "As it's run here, against 9 measured levels of interstitials (all in Si or Ge), this method was 0.13 eV off on average, or 12% of the gap (28% at worst), where guessing mid-gap is 26% off. Any that it didn't find in the gap (2) count as at its edge. That missed our pass mark, since it lacked over a fifth of the levels. It gave no value for 1 more. The tests of the method as it's run here weren't blind: the calculation, and our rules for which values count, were refined after results on those cases had been seen, though nothing was fitted to them."}, "values": {"host_band_gap_eV": 1.48, "stable_charges": [1, -1], "transition_levels": [{"charges": "+1/-1", "above_valence_band_eV": 0.94, "below_conduction_band_eV": 0.54}]}}, "DD-RSH-CAM": {"method": {"name": "DD-RSH-CAM supercell at one k-point, with the atoms relaxed from where r²SCAN left them after a search in PBEsol, and corrected for its size, with r²SCAN's changes of energy in a larger supercell of 128 atoms at four k-points", "program": "Our DFT code, after the semilocal runs in VASP 6.6.1, with our own scripts for the search, the relaxations and the size correction", "known_error": "As it's run here, against 9 measured levels of interstitials (all in Si or Ge), this method was 0.23 eV off on average, or 20% of the gap (54% at worst), and mostly too high, where guessing mid-gap is 26% off. Any that it didn't find in the gap (2) count as at its edge. That missed our pass mark, since it lacked over a fifth of the levels. It gave no value for 1 more. The tests of the method as it's run here weren't blind: the calculation, and our rules for which values count, were refined after results on those cases had been seen, though nothing was fitted to them."}, "values": {"host_band_gap_eV": 1.71, "stable_charges": [1, -1], "transition_levels": [{"charges": "+1/-1", "above_valence_band_eV": 0.96, "below_conduction_band_eV": 0.75}]}}}, "agreement": "The functionals r²SCAN, HSE06 and DD-RSH-CAM agree that this defect can turn positive (a donor level) or negative (an acceptor level), and that it is stable at a charge of +1 and −1. A level counts here however deep it is, and needn't dope the crystal. The one level that can be compared is (+1/−1): r²SCAN, HSE06 and DD-RSH-CAM put it 61%, 64% and 56% of the way up their gaps, and differ by 8% of the gap. These results aren't independent: the hybrids start from r²SCAN's structures and spins, or from each other's, and try no other charge, and r²SCAN takes HSE06's band edges.", "formation_energy_from_the_elements_in_mid_gap": {"about": "The guest comes from its element at 0 K, and any atom that it replaces returns to its own, so no compound limits their chemical potentials. The Fermi level is in the middle of HSE06's gap, and each method has its own lowest charge there. The elements have r²SCAN's structures and magnetic orders in each method, but for weak moments and moves worth under 0.05 eV, and any change that r²SCAN found in a larger supercell is added in each. Unless it's noted otherwise, the r²SCAN and rev-vdW-DF2 values are VASP's, shifted by our DFT code's difference from it on single points in r²SCAN. The HSE06 value comes from the same code and supercells as its levels, with no dispersion forces. The rev-vdW-DF2 value comes from single points in VASP on r²SCAN's structures and spins, at each charge within 0.5 eV of the lowest in r²SCAN. HSE06's and rev-vdW-DF2's formation energies haven't been checked against measurements.", "r²SCAN": {"program": "VASP, shifted towards our DFT code", "charge": 1, "energy_eV": 1.73}, "HSE06": {"program": "our DFT code", "charge": 1, "energy_eV": 1.85, "by_charge_with_fermi_level_at_valence_band_top_eV": {"+1": 1.1, "−1": 2.98}}, "rev-vdW-DF2": {"program": "VASP, shifted towards our DFT code", "charge": 1, "energy_eV": 1.41}, "agreement": {"on_the_sign": "they agree", "spread_eV": 0.44, "spread_as_percent_of_the_mean_size": 26}}, "explaining_quantities": {"about": "These are for the first supercell, and the charges that came out stable, except those whose energy is only an estimate. Each functional relaxes from the last one's structure, and stops once it's predicted to gain under 8 meV more (16 in r²SCAN, after its first step), so distances may be a few hundredths of an Å off its own minimum, or still the last one's. One k-point can split bonds that should be equal, by as much as 6% for a soft centre in a narrow gap, and so a splitting of that size doesn't show a real distortion. A guest's move off its site may be false too. Orbitals are Kohn–Sham ones at the supercell's one k-point, which misses the band edges, and count from that functional's own valence-band top with no correction for the cell's charge, so they aren't transition levels. The nearest atoms needn't all be bonded.", "host_band_edges_on_r²SCAN's_structure_with_the_mean_potentials_aligned": {"r²SCAN": {"valence_band_top_eV": 0.0, "conduction_band_bottom_eV": 1.06}, "HSE06": {"valence_band_top_eV": -0.17, "conduction_band_bottom_eV": 1.31}}, "host_static_permittivity_in_r²SCAN_principal_values": [13.1, 13.1, 13.1], "r²SCAN": {"moments_and_shares": "within VASP's atomic spheres", "by_charge": {"+1": {"nearest_atoms_Å": {"Al": [2.18], "As": [2.34, 2.87], "Ga": [3.07]}, "largest_move_of_a_host_atom_Å": 0.92, "the_cell's_moment_μB": 0, "highest_filled_orbital": {"eV": -0.29, "percent_on_the_guest": 0}, "lowest_empty_orbital": {"eV": 1.48, "percent_on_the_guest": 2}}, "-1": {"nearest_atoms_Å": {"Al": [2.27], "Ga": [2.52, 2.55, 2.56]}, "largest_move_of_a_host_atom_Å": 0.19, "the_cell's_moment_μB": 0, "highest_filled_orbital": {"eV": -0.1, "percent_on_the_guest": 6}, "lowest_empty_orbital": {"eV": 1.62, "percent_on_the_guest": 1}}}}, "HSE06": {"moments_and_shares": "Hirshfeld's and Voronoi's, in our DFT code", "by_charge": {"+1": {"nearest_atoms_Å": {"Al": [2.18], "As": [2.31, 2.88], "Ga": [3.08]}, "largest_move_of_a_host_atom_Å": 0.91, "the_cell's_moment_μB": 0, "highest_filled_orbital": {"eV": -0.32, "percent_on_the_guest": 0}, "lowest_empty_orbital": {"eV": 1.89, "percent_on_the_guest": 2}}, "-1": {"nearest_atoms_Å": {"Al": [2.27], "Ga": [2.52, 2.56, 2.56]}, "largest_move_of_a_host_atom_Å": 0.18, "the_cell's_moment_μB": 0, "highest_filled_orbital": {"eV": -0.13, "percent_on_the_guest": 4}, "lowest_empty_orbital": {"eV": 2.03, "percent_on_the_guest": 1}}}}, "DD-RSH-CAM": {"moments_and_shares": "Hirshfeld's and Voronoi's, in our DFT code", "by_charge": {"+1": {"nearest_atoms_Å": {"Al": [2.18], "As": [2.3, 2.88], "Ga": [3.08]}, "largest_move_of_a_host_atom_Å": 0.91, "the_cell's_moment_μB": 0, "highest_filled_orbital": {"eV": -0.31, "percent_on_the_guest": 0}, "lowest_empty_orbital": {"eV": 1.98, "percent_on_the_guest": 3}}, "-1": {"nearest_atoms_Å": {"Al": [2.27], "Ga": [2.51, 2.55, 2.55]}, "largest_move_of_a_host_atom_Å": 0.19, "the_cell's_moment_μB": 0, "highest_filled_orbital": {"eV": -0.12, "percent_on_the_guest": 4}, "lowest_empty_orbital": {"eV": 2.15, "percent_on_the_guest": 1}}}}}, "structure": {"host": {"relaxed_in": "r²SCAN", "relaxed_by": "our DFT code", "cell": {"a": 11.34}, "sites": [["Ga", "4a", 0, 0, 0], ["Ga", "24g", 0.0002, 0.25, 0.25], ["Al", "4b", 0.5, 0.5, 0.5], ["As", "16e", 0.3751, 0.3751, 0.3751], ["As", "16e", 0.875, 0.875, 0.875]], "starting_structure": "an ordered model of a disordered alloy, made by putting other elements into a structure from the Materials Project or the Crystallography Open Database and relaxing it with the learned potential PET-OMat"}, "defect_in_r²SCAN": {"supercell_vectors_Å": [[0.0, 11.34, 0.0], [-11.34, 0.0, 0.0], [0.0, 0.0, 11.34]], "the_16_nearest_atoms_from_the_guest_by_charge_Å": {"+1": [["Al", 0.78, 1.89, 0.77], ["As", -1.64, -0.23, -1.64], ["As", 2.03, 0.18, 2.02], ["Ga", -2.7, -1.43, 0.31], ["Ga", 0.31, -1.41, -2.72], ["As", 1.74, -2.63, -1.07], ["As", -1.07, -2.65, 1.74], ["Ga", 0.39, -1.26, 3.19], ["Ga", 3.22, -1.24, 0.38], ["As", -1.05, 3.02, 1.82], ["As", 1.83, 3.02, -1.06], ["Ga", -2.52, 1.81, -2.55], ["Ga", 0.37, -4.08, 0.35], ["As", -3.88, 0.14, 1.76], ["As", 1.77, 0.15, -3.9], ["Ga", -2.44, 1.54, 3.2]], "-1": [["Al", -1.31, 1.3, 1.31], ["Ga", 1.48, 1.4, -1.48], ["Ga", 1.5, -1.5, 1.41], ["Ga", -1.41, -1.5, -1.51], ["As", 0.06, 2.94, -0.05], ["As", -2.94, -0.08, -0.07], ["As", 0.07, -0.08, 2.95], ["As", 0.06, -3.0, -0.06], ["As", 3.0, -0.08, -0.06], ["As", 0.07, -0.08, -3.01], ["Ga", -1.36, 4.24, -1.49], ["Ga", 1.49, 4.25, 1.37], ["Ga", -4.26, 1.35, -1.49], ["Ga", -4.25, -1.51, 1.37], ["Ga", -1.36, -1.51, 4.25], ["Ga", 1.49, 1.35, 4.26]]}}}, "notes": {"on all the methods": ["Charges from +1 to −1 were calculated, in a supercell of 64 atoms whose images lie 11.3 Å apart. There, at one mean-value k-point, away from Γ, VASP relaxed 79 defect structures with PBEsol, and then, with r²SCAN, the best at each charge that the defect held. A relaxation stops, often at its first step in the second functional, once it is predicted to gain under 4 meV more in the first or 8 meV in the second (16 after its first step), and that gain is counted. One that runs out of steps may have up to 50 meV left. The size correction (after Kumagai and Oba) uses a static permittivity of 13.1. Of the structures in PBEsol, 48 began from random places, at charges of +1 and −1, and one of these came to no usable end. An earlier best structure at each such charge was also relaxed further in PBEsol, towards a tolerance of 0.2 meV. Where PBEsol left other forms near the best there, the lowest few were relaxed in r²SCAN too. Last, four in PBEsol began from the best structure of a nearby charge. That stage found no clearly lower state that is counted. Since the first supercell's size can decide between close structures, three more of them, at a charge of +1, were relaxed in r²SCAN in a larger one too. No clearly lower state came of that.", "Only its likeliest places and some random ones were calculated, so a lower one may have been missed.", "A guest that takes a host atom's site, and leaves that atom between the others, can count as this defect too, but the search often misses such forms. The values aren't compared with those of the two as separate defects, which may cost less.", "Only the nearest neighbours are listed, so longer bonds may be left out.", "Every value leaves out spin–orbit coupling, which in r²SCAN narrows the host's gap by 0.10 eV (10%).", "The host was relaxed with its symmetry kept. On a coarser k-mesh that both codes took, VASP's gap with the supercell's PAW files differs from our DFT code's in HSE06 by −0.015 eV (−1.0%), and in DD-RSH-CAM by −0.066 eV (−3.8%). The conduction-band bottom is set by our DFT code's gap, so depths below it from VASP's cells would change by as much against VASP's own.", "DD-RSH-CAM's share of exact exchange comes from the electronic permittivity in r²SCAN, and wasn't made self-consistent. Fitted to the screening in the random-phase approximation on r²SCAN's bands, its inverse range is 1.20 Å⁻¹.", "The search can still miss a lower structure. In 91 settled defects of a random sample, twelve further random starting structures at each charge that they held lowered the least energy at some Fermi level by over 0.1 eV in 11, in r²SCAN's first supercell. The median of those falls was 0.4 eV (17% of the gap), and the largest 1.9 eV. Counting unstable charges too, 27 of 424 states fell by over 0.1 eV. This record's search had one more round than was tested there, and how often that still misses a structure wasn't measured.", "To scale any error here, 0.1 eV is 6.7% of this crystal's gap in HSE06. The tests and other runs of ours that the methods' notes cite mostly used earlier builds of the programs."], "on r²SCAN": ["Aligned by the mean electrostatic potential, HSE06's valence-band top lies 0.17 eV below r²SCAN's, and its conduction-band bottom 0.25 eV above r²SCAN's, whose gap is 1.06 eV with the supercell's settings. Unless it is said below, a deep level stays put while those edges move, so its depth changes by that edge's shift.", "With r²SCAN, VASP also relaxed the states that are stable or nearly so in a larger supercell, of 128 atoms whose images lie 16.0 Å apart, and corrected them likewise. That changed their energies by +0.16 eV at +1, −0.04 eV at 0 and +0.03 eV at −1. In that cell they and the perfect crystal were last relaxed with four k-points in place of one, which by itself changed their energies by up to 0.17 eV, except that a state with a trapped or a widely spread carrier kept one, and takes that change from a state without it. The results include those changes, while the structures are the first cell's. Any other charge takes the change of the nearest one that was repeated. Counting from the valence-band top, the first cell alone gave (+1/−1) at 0.97 eV. A still larger cell might move the formation energy by up to as much again, either way.", "The level (+1/−1) takes more than one electron at once (negative U), and there the charge 0 lies 0.57 eV higher by a hydrogen-like estimate.", "At a charge of −1, it has 1 Al at 2.27 Å and 3 Ga at 2.52 to 2.56 Å. At a charge of +1, it has 1 Al at 2.18 Å and 1 As at 2.34 Å, and one As atom has moved 0.9 Å away from it.", "These energies put the crystal 2 meV per atom above its competing phases of other formulas, which is within the functional's error, so it is taken as level with them, which narrows the chemical potentials' range or fixes them. From its element at 0 K, whatever else that would form, it costs 1.96 eV less.", "Cl₂ is taken as no richer than at 1000 K and 1 bar, and all else is at 0 K.", "The chemical potentials rest on energies at 0 K in r²SCAN, by our DFT code, of the elements, the host and any competing phases, each relaxed within its symmetry and searched for lower magnetic states in small cells. Those phases were picked from lists of known and predicted crystals by earlier calculations and learned potentials' estimates, so one may have been missed. Unmeasured cells that seem to be only the host with a little of the guest weren't counted."], "on HSE06": ["Our DFT code then relaxed the perfect cell and three of the defect's structures in HSE06, on the same lattice. The perfect cell's atoms hardly moved. The valence-band top and the gap of 1.48 eV are HSE06's by our DFT code for the crystal's own cell, whose atoms were relaxed likewise, but on a k-mesh and with its symmetry kept. That hardly changed the gap.", "At each structure's end our DFT code searched for a lower electronic state, with the net spin free. The atoms were held in that search, so it can miss a state that is lower only once they have moved. For the states that count it found none more than 0.03 eV lower.", "With r²SCAN, VASP also relaxed the states that are stable or nearly so in a larger supercell, of 128 atoms whose images lie 16.0 Å apart, and corrected them likewise. That changed their energies by +0.16 eV at +1, −0.04 eV at 0 and +0.03 eV at −1. In that cell they and the perfect crystal were last relaxed with four k-points in place of one, which by itself changed their energies by up to 0.17 eV, except that a state with a trapped or a widely spread carrier kept one, and takes that change from a state without it. HSE06 wasn't run in that cell, and its energies at those charges are given the same changes. Any other charge takes the change of the nearest one that was repeated.", "As the Fermi level rises through the gap, the defect's charge goes from +1 to −1. (+1/−1) lies 0.94 eV above the valence-band top and 0.54 eV below the conduction-band bottom. It takes more than one electron at once (negative U), and there the charge 0 lies 0.54 eV higher by a hydrogen-like estimate.", "Counting from the valence-band top, the study from r²SCAN's energies, in the same gap, has (+1/−1) at 0.91 eV.", "At a charge of −1, it has 1 Al at 2.27 Å and 3 Ga at 2.52 to 2.56 Å. At a charge of +1, it has 1 Al at 2.18 Å and 1 As at 2.31 Å, and one As atom has moved 0.9 Å away from it.", "The defect's own relaxation in HSE06 gained 0.02 eV at +1, 0.01 eV at 0 and 0.00 eV at −1."], "on DD-RSH-CAM": ["Our DFT code then relaxed the perfect cell and three of the defect's structures in DD-RSH-CAM, on the same lattice. The perfect cell's atoms moved by up to 0.01 Å, which gained 0.00 eV, and the defect's structures were given the same moves beforehand. The valence-band top and the gap of 1.71 eV are DD-RSH-CAM's by our DFT code for the crystal's own cell, whose atoms were relaxed likewise, but on a k-mesh and with its symmetry kept. That hardly changed the gap. DD-RSH-CAM's share of exact exchange falls from 100% at short range to 9% at long range, which is the inverse of the crystal's electronic permittivity, and is half way between at 0.4 Å.", "At each structure's end our DFT code searched for a lower electronic state, with the net spin free. The atoms were held in that search, so it can miss a state that is lower only once they have moved. For the states that count it found none more than 0.03 eV lower.", "With r²SCAN, VASP also relaxed the states that are stable or nearly so in a larger supercell, of 128 atoms whose images lie 16.0 Å apart, and corrected them likewise. That changed their energies by +0.16 eV at +1, −0.04 eV at 0 and +0.03 eV at −1. In that cell they and the perfect crystal were last relaxed with four k-points in place of one, which by itself changed their energies by up to 0.17 eV, except that a state with a trapped or a widely spread carrier kept one, and takes that change from a state without it. DD-RSH-CAM wasn't run in that cell, and its energies at those charges are given the same changes. Any other charge takes the change of the nearest one that was repeated.", "As the Fermi level rises through the gap, the defect's charge goes from +1 to −1. (+1/−1) lies 0.96 eV above the valence-band top and 0.75 eV below the conduction-band bottom. It takes more than one electron at once (negative U), and there the charge 0 lies 0.74 eV higher by a hydrogen-like estimate.", "Counting from the valence-band top, the study from r²SCAN's energies, in HSE06's gap of 1.5 eV, has (+1/−1) at 0.91 eV. That puts (+1/−1) 0.58 eV below HSE06's conduction-band bottom.", "At a charge of −1, it has 1 Al at 2.27 Å and 3 Ga at 2.51 to 2.55 Å. At a charge of +1, it has 1 Al at 2.18 Å and 1 As at 2.30 Å, and one As atom has moved 0.9 Å away from it.", "The defect's own relaxation in DD-RSH-CAM gained 0.02 eV at +1, 0.01 eV at 0 and 0.01 eV at −1."]}, "run_times": ["HSE06 single point, with a search for lower states, in our DFT code (64 atoms): 649 s on 8 vCPUs (Intel Xeon).", "HSE06 relaxation, with a search for lower states, in our DFT code, 4 runs (64 to 65 atoms): 321 to 1,179 s each on 8 vCPUs (AMD EPYC, Intel Xeon).", "HSE06 band edges of the host in our DFT code, 2 runs (16 atoms): 48 to 56 s each on 16 vCPUs (Intel Xeon).", "HSE06 relaxation of the host's own cell in our DFT code (16 atoms): 37 s on 16 vCPUs (Intel Xeon).", "DD-RSH-CAM single point, with a search for lower states, in our DFT code (64 atoms): 719 s on 8 vCPUs (Intel Xeon).", "DD-RSH-CAM relaxation, with a search for lower states, in our DFT code, 4 runs (64 to 65 atoms): 286 to 2,993 s each on 8 vCPUs (AMD EPYC, Intel Xeon).", "DD-RSH-CAM band edges of the host in our DFT code, 2 runs (16 atoms): 64 to 87 s each on 16 vCPUs (AMD EPYC, Intel Xeon).", "DD-RSH-CAM relaxation of the host's own cell in our DFT code (16 atoms): 61 s on 8 vCPUs (AMD EPYC).", "HSE06 single point of a reference in our DFT code (2 atoms): 5 s on 8 vCPUs (AMD EPYC).", "r²SCAN single point, with a search for lower states, in our DFT code, 3 runs (64 to 65 atoms): 46 to 114 s each on 8 vCPUs (AMD EPYC, Intel Xeon).", "r²SCAN single point of a reference in our DFT code (2 atoms): 3 s on 8 vCPUs (AMD EPYC)."]}